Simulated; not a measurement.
{"formula": "Ba3CaPa2N6", "space_group": "C2/m", "property": "electric field gradients and quadrupole couplings", "method": {"name": "r²SCAN", "program": "dft", "known_error": "In our tests on 74 crystals, 83 quadrupole couplings of various elements lay typically 10% from the measured ones, and within 25% four times in five, though small ones can be far off."}, "notes": ["The gradients are for atoms at rest. Vzz is the tensor's principal value of largest size. A coupling is the size of eQVzz/h, for the isotope's tabulated quadrupole moment Q (Stone, IAEA, INDC(NDS)-0833, 2021). A site's number counts its element's sites in the structure's order.", "Spin–orbit coupling is left out, which can move the gradients at and beside Pa. In our tests it moved some heavy elements' by next to nothing, and Bi's in Bi₂Se₃ by over half.", "The remaining notes are on the crystal's structure and ground state.", "Few compounds of Pa have been made, so a missing competing phase is likelier than usual.", "The ground state's two gaps alone don't show whether spin–orbit coupling has inverted the bands.", "With spin–orbit coupling a gap in r²SCAN is usually too narrow, unless the bands are inverted, so it needn't be nearer the real one than the gap without."], "caution": "Some of these results are doubtful; see the notes after them.", "values": {"sites": {"Ba1": {"Vzz_1e21_V_per_m2": -30.2, "asymmetry": 0.93, "isotope": "137Ba", "quadrupole_coupling_size_MHz": 172, "highest_NQR_line_MHz": 97.8}, "Ba2": {"Vzz_1e21_V_per_m2": -20.0, "asymmetry": 0.56, "isotope": "137Ba", "quadrupole_coupling_size_MHz": 114, "highest_NQR_line_MHz": 60.0}, "Ca": {"Vzz_1e21_V_per_m2": 3.14, "asymmetry": 0.5, "isotope": "43Ca", "quadrupole_coupling_size_MHz": 3.1, "highest_NQR_line_MHz": 0.648}, "Pa": {"Vzz_1e21_V_per_m2": null}, "N1": {"Vzz_1e21_V_per_m2": -0.36, "asymmetry": 0.66, "Vzz_axis": "along b", "isotope": "14N", "quadrupole_coupling_size_MHz": 0.179, "highest_NQR_line_MHz": 0.164}, "N2": {"Vzz_1e21_V_per_m2": 1.32, "asymmetry": 0.9, "Vzz_axis": "at 74° to its shortest bond (to Pa)", "isotope": "14N", "quadrupole_coupling_size_MHz": 0.653, "highest_NQR_line_MHz": 0.637}, "N3": {"Vzz_1e21_V_per_m2": -1.76, "asymmetry": 0.81, "Vzz_axis": "towards a neighbouring Pa", "isotope": "14N", "quadrupole_coupling_size_MHz": 0.872, "highest_NQR_line_MHz": 0.83}}}, "structure": {"cell": {"a": 16.408, "b": 3.691, "c": 7.594, "beta": 106.99}, "sites": [["Ba", "2a", 0, 0, 0], ["Ba", "4i", 0.3413, 0, 0.6688], ["Ca", "2c", 0, 0, 0.5], ["Pa", "4i", 0.3329, 0, 0.1747], ["N", "4i", 0.169, 0, 0.6242], ["N", "4i", 0.1853, 0, 0.0432], ["N", "4i", 0.4704, 0, 0.2495]], "relaxed_in": "r²SCAN", "starting_structure": "a calculated one from the Alexandria database"}, "ground_state": {"method": "r²SCAN", "program": "dft", "energy_above_hull_meV_per_atom": 27, "magnetic_order": "none"}, "notes_on_the_results": {"notes": ["In 10²¹ V/m², Vzz comes out as +44.4 (asymmetry 0.00) at Pa. That isn't given as a value, since the f shell may be partly filled, and this calculation can't be relied on for which of its orbitals are filled.", "By Löwdin's projections, N1's p orbital along the axis of Vzz holds 1.36 electrons, and the two across it 1.37 each on average; N2's p orbital along the axis of Vzz holds 1.32 electrons, and the two across it 1.35 each on average; N3's p orbital along the axis of Vzz holds 1.38 electrons, and the two across it 1.37 each on average. These counts move charge from anions to cations, so they compare only between sites with like neighbours, and to about 0.03 electron. In our tests an imbalance of under 0.2 electron followed the gradient poorly.", "Where the asymmetry is near 1, Vzz's sign and axis say little.", "The remaining notes are on the crystal's structure and ground state.", "In r²SCAN, a gap as narrow as this crystal's is often half the real one, or less."]}, "run_times": {"this_property": ["r²SCAN single point with electric field gradients (12 atoms, 200 k-points): 78 s on 4 vCPUs (Intel Xeon).", "r²SCAN single point (12 atoms, 200 k-points): 28 s on 4 vCPUs (AMD EPYC).", "Together these used 7.1 vCPU-minutes."]}}